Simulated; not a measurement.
{"formula": "Mg2Pd9Au", "space_group": "P4/mmm", "property": "plasma frequency and Fermi velocity", "method": {"name": "r²SCAN", "program": "The DFT code and BoltzTraP2 26.3.1", "known_error": "In our tests on 28 metals, its plasma frequencies missed the measured ones by 13% in the median and were mostly too high, most of all in the magnets Fe and FeSn, at 1.7 and 2.6 times the measured."}, "notes": ["BoltzTraP2 interpolated the bands from 12984 irreducible k-points. The sums over the Fermi surface are at 300 K, without spin–orbit coupling. The plasma frequency is Drude's, unscreened. All electrons are taken to have one mean free path λ, which isn't calculated. Correlations that make electrons heavier are left out."], "values": {"plasma_frequency_eV": 4.75, "rms_fermi_velocity_1e5_m_per_s": 3.81, "resistivity_times_mean_free_path_1e-16_ohm_m2": 10.7, "lowest_plasma_frequency_eV": 4.52, "highest_plasma_frequency_eV": 4.86, "resistivity_times_mean_free_path_along_best_axis_1e-16_ohm_m2": 10.3, "resistivity_times_mean_free_path_along_worst_axis_1e-16_ohm_m2": 11.5}, "structure": {"cell": {"a": 3.937, "c": 11.825}, "sites": [["Mg", "2g", 0, 0, 0.3345], ["Pd", "1c", 0.5, 0.5, 0], ["Pd", "2e", 0, 0.5, 0.5], ["Pd", "2h", 0.5, 0.5, 0.3352], ["Pd", "4i", 0, 0.5, 0.17], ["Au", "1a", 0, 0, 0]], "relaxed_in": "r²SCAN", "starting_structure": "a calculated one from the Alexandria database"}, "ground_state": {"method": "r²SCAN", "program": "dft", "energy_above_hull_meV_per_atom": 17, "magnetic_order": "none"}, "notes_on_the_results": {"notes": ["The plasma frequency is 4.86 eV in the ab plane and 4.52 along c, with a root mean square of 4.75. On their own k-mesh, these sums have 0.91 states per eV and atom at the Fermi level.", "The resistivity times λ is 10.3 × 10⁻¹⁶ Ω m² in the ab plane and 11.5 along c, with a harmonic mean of 10.7."]}, "run_times": {"this_property": ["r²SCAN single point with band energies (12 atoms, 256 k-points, bands at 56 k-points): 22 s on 4 vCPUs (AMD EPYC).", "r²SCAN single point with band energies, 36 runs (12 atoms, 256 k-points): from 11 s (bands at 126 k-points) to 36 s (bands at 685 k-points) on 16 vCPUs, summing to 14 min.", "BoltzTraP2, band interpolation and Boltzmann transport, 5 runs (12 atoms, 12 bands): from 7 s (56 irreducible k-points) to 30 s (1,800 irreducible k-points) on 4 vCPUs (Intel Xeon), summing to 71 s.", "BoltzTraP2, band interpolation and Boltzmann transport, 2 runs (12 atoms, 12 bands): 2.0 min (4,800 irreducible k-points) and 16 min (12,984 irreducible k-points) on 32 vCPUs.", "Together these used 14 vCPU-hours."]}}